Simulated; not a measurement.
{"formula": "Sc2Fe3Si", "space_group": "P6_3/mmc", "property": "magnetic ground state among collinear orders", "method": {"name": "r²SCAN", "program": "dft", "known_error": "On metals of V to Ni other than oxides and halides in our tests, it told rightly whether a magnet has a net moment or is an antiferromagnet in 82 of 96, made strong magnets' net moments 14% too large on average, and gave moments to 13 of 22 that have no magnetic order."}, "notes": ["The moments are spins alone, and a site's is that within a sphere whose radius is about 0.4 of its atom's shortest bond.", "r²SCAN can give a metal moments that are too large, or that the real one lacks, and can choose the wrong order."], "caution": "Some of these results are doubtful; see the notes after them.", "values": {"magnetic_order": "antiferromagnetic", "kind_of_order_is_decided_in_this_method": true, "net_moment_μB_per_formula_unit": 0.0, "site_moments_μB": {"Sc": [0.18, -0.18], "Fe": [2.37, -2.37]}, "list_of_orders": [{"order": "the ground state's order (spins opposed in none of the Fe–Fe pairs at 2.43 Å, none at 2.57 Å, all at 4.29 Å and none at 4.33 Å)", "energy_meV_per_magnetic_atom": -53}, {"order": "spins opposed in none of the Fe–Fe pairs at 2.43 Å, none at 2.57 Å, half at 4.29 Å and none at 4.33 Å", "energy_meV_per_magnetic_atom": -19.9}, {"order": "parallel spins", "energy_meV_per_magnetic_atom": 0}, {"order": "spins opposed in none of the Fe–Fe pairs at 2.43 Å, 2/3 at 2.57 Å, 2/3 at 4.29 Å and 2/3 at 4.33 Å", "energy_meV_per_magnetic_atom": 41}]}, "structure": {"cell": {"a": 4.994, "c": 8.052}, "sites": [["Sc", "4f", "1/3", "2/3", 0.0607], ["Fe", "6h", 0.8297, 0.6594, 0.25], ["Si", "2a", 0, 0, 0]], "relaxed_in": "r²SCAN", "starting_structure": "a calculated one from the Materials Project"}, "ground_state": {"method": "r²SCAN", "program": "dft", "energy_above_hull_meV_per_atom": 0}, "notes_on_the_results": {"notes": ["By their coarse meshes of k-points, the list's energies can be several meV off.", "Spins are parallel out to 2.55 Å, and opposed in all of the Fe–Fe pairs at 4.29 Å and in none at 4.33 Å. The spins form alternating (001) layers, 4.0 Å apart.", "This is the lowest state found from 20 collinear starts. The list's distances and energies, per Fe, are from rougher runs with fewer k-points, on the structure relaxed from parallel spins. With the two compared states relaxed and with the full k-points, this state lies 53 meV per Fe below parallel spins. The list leaves out further states, from +74 up."]}}